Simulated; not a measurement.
{"formula": "NaMgAlCl6", "space_group": "P-31c", "property": "effective masses", "method": {"name": "r²SCAN without spin–orbit coupling or phonons, as the bare bands' conductivity masses, averaged over each edge's carriers at 300 K", "program": "The DFT code and BoltzTraP2 26.3.1", "known_error": "We have no test on bands as narrow as its holes', whose masses depend strongly on the functional, and whose real carriers often hop as small polarons, while in our tests the electrons' masses of 12 semiconductors were 8% off HSE06's."}, "notes": ["A carrier's mass is the harmonic mean over directions.", "The distance to the next band is the least at one k-point, among the states within 0.1 eV of the edge.", "The remaining notes are on the crystal's structure and ground state.", "The gap of a halide in r²SCAN is typically 25 to 35% too narrow, by our tests."], "structure": {"cell": {"a": 6.25, "c": 12.166}, "sites": [["Na", "2b", 0, 0, 0], ["Mg", "2c", "1/3", "2/3", 0.25], ["Al", "2d", "2/3", "1/3", 0.25], ["Cl", "12i", 0.0192, 0.3716, 0.639]], "relaxed_in": "r²SCAN", "starting_structure": "a calculated one from the Alexandria database"}, "values": {"electron_mass_mₑ": 0.53, "electron_masses_by_direction_mₑ": {"in the ab plane": 0.52, "along c": 0.54}, "electron_density_of_states_mass_mₑ": 0.51, "effective_density_of_conduction_states_at_300_K_per_cm3": 9e+18, "conduction_bottom_at": "Γ", "distance_to_the_next_conduction_band_eV": 0.37, "hole_mass_mₑ": 4.7, "hole_masses_by_direction_mₑ": {"in the ab plane": 10, "along c": 2.2}, "hole_density_of_states_mass_mₑ": 9.4, "effective_density_of_valence_states_at_300_K_per_cm3": 7.3e+20, "valence_top_at": "M", "distance_to_the_next_valence_band_eV": 0.0}, "ground_state": {"method": "r²SCAN", "program": "dft", "energy_above_hull_meV_per_atom": 25, "magnetic_order": "none"}, "run_times": {"this_property": ["r²SCAN single point with band energies, 5 runs (18 atoms, 32 k-points): from 9 s (bands at 28 k-points) to 63 s (bands at 320 k-points) on 16 vCPUs (Intel Xeon), summing to 2.0 min.", "BoltzTraP2, band interpolation and Boltzmann transport (18 atoms, 11 bands, 325 irreducible k-points): 5 s on 4 vCPUs (AMD EPYC).", "Together these used 32 vCPU-minutes."]}}